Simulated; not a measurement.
{"formula": "Rh3In2S2", "space_group": "R-3m", "property": "surface energy and work function", "of": {"face": "(0 1 -1 2)", "terminations": ["S, with 2 Rh at 0.28 Å beneath it as cut", "RhIn2, with S at 1.70 Å beneath it as cut"]}, "method": {"name": "r²SCAN on a slab", "program": "dft", "known_error": "In our r²SCAN tests, work functions were 0.2 eV too low on average and up to 0.7 (37 faces of 16 crystals), and five elements' mean surface energies within 21% of measurement; compounds' are untested."}, "notes": ["The surface stress is rough: in our test on one face of a metal, it went from 0.8 to 1.9 N/m with the mesh and the thickness.", "The cut breaks 12.7 Rh–In (2.79 to 2.82 Å), 6.4 Rh–Rh (2.82 Å), 3.2 In–S (2.92 Å) and 3.2 Rh–S (2.29 Å) bonds per nm², besides 9.5 In–S (3.32 Å) contacts, for the two new faces together.", "The slab's two sides differ, so its energy and stress are their means, and any pair of numbers is in the order of the terminations.", "The slab is bare and stoichiometric. A learned potential (PET-OMat) chose its cut and starting positions, from which r²SCAN relaxed it, with its middle held. A reconstruction may have been missed, and no other thickness was tried."], "values": {"mean_surface_energy_J_per_m2": 1.04, "work_function_eV": [5.49, 4.24], "mean_tensile_surface_stress_averaged_over_directions_N_per_m": 0.2, "outer_atoms_move_out_from_slab_middle_A": [{"S": 0.08}, {"In": -0.07, "Rh": 0.01}]}, "structure": {"cell": {"a": 5.632, "c": 13.608}, "sites": [["Rh", "9d", 0.5, 0, 0.5], ["In", "3a", 0, 0, 0], ["In", "3b", 0, 0, 0.5], ["S", "6c", 0, 0, 0.2851]], "relaxed_in": "r²SCAN", "starting_structure": "a calculated one from the Materials Project", "slab": {"atoms": 28, "thickness_A": 15.9, "surface_cell": {"a": 5.58, "b": 5.63, "gamma": 90.0}}}, "ground_state": {"method": "r²SCAN", "program": "dft", "energy_above_hull_meV_per_atom": 0, "magnetic_order": "none"}, "run_times": {"this_property": ["The learned potential PET-OMat, first guess at the structure, which DFT may not use (7 atoms): 10 s on 4 vCPUs (Intel Xeon).", "The learned potential PET-OMat, screening and relaxations of candidate slabs, 3 runs (at most 112 atoms): from 47 s (1 face) to 4.2 min (12 faces) on 16 vCPUs (AMD EPYC), summing to 6.0 min.", "r²SCAN relaxation in a fixed cell, 5 runs (cell with vacuum): from 20 s (21 atoms, 49 k-points, 5 steps) to 68 s (28 atoms, 49 k-points, 6 steps) on 16 vCPUs (AMD EPYC), summing to 3.9 min.", "r²SCAN single point, 7 runs: from 19 s (21 atoms, 100 k-points, cell with vacuum) to 76 s (42 atoms, 60 k-points, cell with vacuum) on 16 vCPUs (AMD EPYC), summing to 6.3 min.", "r²SCAN single point, 3 runs (7 atoms): from 38 s (1,500 k-points) to 84 s (1,700 k-points) on 4 vCPUs (AMD EPYC), summing to 2.7 min.", "Together these used 4.5 vCPU-hours.", "These runs were for 5 cuts of its faces together."]}}